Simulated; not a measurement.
{"formula": "RbAgMg2F6", "space_group": "P4/mmm", "property": "refractive index and optical absorption", "method": {"name": "r²SCAN by independent particles, moved to HSE06's gap, without excitons, local fields, phonons or spin–orbit coupling", "program": "dft", "known_error": "In our tests on 54 crystals with direct gaps over 1.2 eV, it missed the refractive index measured below the gap by 3% on average, while Abbe numbers were about a quarter too high, and absorption near the edge was often only half the measured."}, "notes": ["The onsets rest on HSE06's gap, which is too narrow in such halides, and leave out excitons, which lower a real edge and so take back part of that error. In our tests on five, that gap lay from 1.5 eV under the measured edge of absorption to 0.3 above it.", "The remaining notes are on the crystal's structure and ground state.", "r²SCAN puts Cu's and Ag's filled d levels too high, so such a compound's gap is typically 1 to 2 eV too narrow, and can close."], "caution": "Some of these results are doubtful; see the notes after them.", "values": {"refractive_index_at_long_wavelengths": 1.5, "electronic_permittivity": 2.26, "refractive_index_at_589_nm": 1.51, "birefringence_at_long_wavelengths": 0.001, "birefringence_at_589_nm": 0.001, "abbe_number": 87, "onset_of_direct_absorption_at_1_per_μm_eV": 6.2, "onset_above_band_gap_eV": 0.84, "onset_of_direct_absorption_at_10_per_μm_eV": 7.6, "direct_absorption_at_589_nm_per_μm": 0, "efficiency_of_an_ideal_solar_cell_0.5_μm_thick_by_direct_absorption_percent": 0.0}, "structure": {"cell": {"a": 3.987, "c": 7.964}, "sites": [["Rb", "1a", 0, 0, 0], ["Ag", "1b", 0, 0, 0.5], ["Mg", "2h", 0.5, 0.5, 0.2565], ["F", "1c", 0.5, 0.5, 0], ["F", "1d", 0.5, 0.5, 0.5], ["F", "4i", 0, 0.5, 0.2597]], "relaxed_in": "r²SCAN", "starting_structure": "a calculated one, made by putting other elements into a structure from the Materials Project or the Crystallography Open Database and relaxing it with the learned potential PET-OMat"}, "ground_state": {"method": "r²SCAN", "program": "dft", "energy_above_hull_meV_per_atom": 11, "magnetic_order": "none"}, "notes_on_the_results": {"notes": ["Every transition is moved up by 1.58 eV, which makes the least direct gap 5.57 eV, as in HSE06. The band gap in HSE06 is 5.36 eV, and without phonons nothing is absorbed between the two.", "The transition across r²SCAN's least direct gap, at Γ, is forbidden or nearly so: its Kane energy 2|p|²/m is under 0.01 eV. The first transition at that point whose mean Kane energy is 1 eV or more lies 1.76 eV higher.", "Direct absorption that is under 1 per μm, but can still matter in a thick piece, begins at the least direct gap of 5.57 eV.", "Some polarisation reaches 1 per μm at 6.16 eV, and at 6.94 eV all of them do, a spread of 0.78 eV. By axis, it is first reached at 6.16 eV across c and 6.94 eV along c.", "Up to 13 eV, the mean ε₂, smoothed by 0.1 eV, has peaks of 0.71 at 8.0 eV and 1.7 at 11.2 eV.", "Spin–orbit coupling, which is left out, narrows the least direct gap by 0.18 eV, and may move the onsets by as much."]}, "run_times": {"this_property": ["HSE06 single point with band energies (10 atoms, 75 k-points, bands at 6 k-points): 7 s on 16 vCPUs (AMD EPYC).", "r²SCAN single point with independent-particle optics (10 atoms, 128 k-points, 74 bands, k·p interpolation between the k-points): 24 s on 4 vCPUs (Intel Xeon).", "r²SCAN single point with independent-particle optics (10 atoms, 128 k-points, 1 k-point for the optics, 18 empty bands): 8 s on 4 vCPUs (Intel Xeon).", "Together these used 4.0 vCPU-minutes."]}}